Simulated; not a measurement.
{"formula": "WMoCo2P4", "space_group": "P-6m2", "property": "electric field gradients and quadrupole couplings", "method": {"name": "r²SCAN", "program": "dft", "known_error": "In our tests on 74 crystals, 83 quadrupole couplings of various elements lay typically 10% from the measured ones, and within 25% four times in five, though small ones can be far off."}, "notes": ["The gradients are for atoms at rest. Vzz is the tensor's principal value of largest size. A coupling is the size of eQVzz/h, for the isotope's tabulated quadrupole moment Q (Stone, IAEA, INDC(NDS)-0833, 2021). A site's number counts its element's sites in the structure's order.", "Spin–orbit coupling is left out, which can move the gradients at and beside W. In our tests it moved some heavy elements' by next to nothing, and Bi's in Bi₂Se₃ by over half.", "We haven't compared a gradient at W with measurement, so the known error doesn't cover it."], "caution": "Some of these results are doubtful; see the notes after them.", "structure": {"cell": {"a": 3.292, "c": 11.132}, "sites": [["W", "1a", 0, 0, 0], ["Mo", "1b", 0, 0, 0.5], ["Co", "2g", 0, 0, 0.2502], ["P", "2h", "1/3", "2/3", 0.1414], ["P", "2i", "2/3", "1/3", 0.3586]], "relaxed_in": "r²SCAN", "starting_structure": "a calculated one from the Open Quantum Materials Database"}, "values": {"sites": {"W": {"Vzz_1e21_V_per_m2": -15.0, "asymmetry": 0.0}, "Mo": {"Vzz_1e21_V_per_m2": -5.12, "asymmetry": 0.0, "isotope": "95Mo", "quadrupole_coupling_size_MHz": 2.72, "highest_NQR_line_MHz": 0.817}, "Co": {"Vzz_1e21_V_per_m2": -0.08, "asymmetry": 0.0, "Vzz_axis": "along c", "isotope": "59Co", "quadrupole_coupling_size_MHz": 0.831, "highest_NQR_line_MHz": 0.178}, "P1": {"Vzz_1e21_V_per_m2": 1.25, "asymmetry": 0.0}, "P2": {"Vzz_1e21_V_per_m2": 1.23, "asymmetry": 0.0}}}, "ground_state": {"method": "r²SCAN", "program": "dft", "energy_above_hull_meV_per_atom": 0, "magnetic_order": "none"}, "notes_on_the_results": {"notes": ["At Co, a coarser mesh of k-points changes the gradient by 13%.", "By Löwdin's projections, Co's d orbitals hold 8.02 electrons, and dxy + dx²−y² − (dxz + dyz)/2 − dz² is +0.11, with z along the axis of Vzz. These counts move charge from anions to cations, so they compare only between sites with like neighbours, and to about 0.03 electron. A positive imbalance makes Vzz more positive, but uneven p orbitals, which aren't counted, often outweigh it.", "At W, Mo, P1 and P2, a coarser mesh of k-points may change the gradient by up to a quarter, or by 0.04 × 10²¹ V/m² where it is small."]}, "run_times": {"this_property": ["r²SCAN single point with electric field gradients (8 atoms, 5,000 k-points): 21 s on 16 vCPUs (AMD EPYC).", "r²SCAN single point with electric field gradients (8 atoms, 2,166 k-points): 35 s on 4 vCPUs (AMD EPYC).", "r²SCAN single point (8 atoms, 1,125 k-points): 28 s on 4 vCPUs (AMD EPYC).", "Together these used 9.8 vCPU-minutes."]}}